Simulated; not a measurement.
{"film": "amorphous In–Ga–Zn oxide (In:Ga:Zn = 10:1:1)", "defect": "one added F", "series": "Added F atoms in amorphous In–Ga–Zn oxide (In:Ga:Zn = 10:1:1), from site to site", "method": "Plane-wave PAW DFT in our DFT code, at the one k-point (¼, ¼, ¼) and at the film's own fixed lattice. r²SCAN found the structures, with the middle of a smooth cutoff at 330 eV in the searches and then at 540 eV. HSE06, DD-PBE0 and HISS are single points at those structures, at 510 eV. DD-PBE0 has 1/ε∞ = 0.25 of exact exchange, by the film's calculated ε∞, and HISS is a double range-separated hybrid. An even number of electrons was relaxed without spin, and then tested for a lower magnetic state in r²SCAN, but not in the hybrids. \"HSE06, relaxed\" is no single point, but has each structure converged again in HSE06. At each charge DFT relaxed starting structures about the site. Where a first round of those gave a form of the wanted sort, with an even number of electrons, a learned potential proposed more. The lowest form of that sort was taken, which needn't be the lowest in the cell. Where hops were searched, it then settled, step by step, into any lower minimum that it reaches with its charge kept, either over less than 0.2 eV or, if that minimum is no hop away, by a way no higher than its lowest hop. The film wasn't annealed about it. Only the ion F⁻ was searched, between the film's atoms or in the place of an O that it pushes out. The first starts lay within about 3.5 Å of the chosen O, and were followed wherever they relaxed to. A formation energy has the Fermi level at the same method's conduction edge, counts F from ½F₂ at rest, and has Kumagai and Oba's correction for a charge's images. The edges are from a 2×2×2 mesh through Γ. Electrons that spread over more than a quarter of the atoms are the band's, and give no value. Atoms' charges and spins, lengths and harmonic wavenumbers are r²SCAN's, the last with all but the defect's own atoms held. A free energy adds the ideal gases, those atoms' modes and an O₂'s spin states, less the chosen O's three modes for each O of the film that those atoms include or replace, and no other change in the film's vibrations or edges. To see whether the glass itself had relaxed, each of r²SCAN's forms was undone and relaxed, which can miss a gain. A form one hop away wasn't, and may include one. It's the end of a hop that was recorded, and others may end lower. In, Ga and Zn count as bonded to O, F or N within 2.65, 2.35 and 2.5 Å, and to Cl within 0.35 more. Two anions are bonded within 2.1 Å, or 2.3 with Cl. A metal's count of O leaves out an added O₂. Its bond to O is broken or made if it passes that length by 0.15 Å on both sides. Coordinates are in Å from the middle of the defect's anions, or from the O that has most of a lone hole, as are a form's distances to the chosen site and to other forms. The film's change leaves out any atom that is added or taken out, with its bonds.", "film's_making": "The film is modelled by 7 cubic, periodic and stoichiometric cells of 177 atoms, with no surface and no hydrogen of their own. A learned potential cooled each from a melt, at 30 K/ps from 1,900 to 700 K, at no pressure. Most compositions were cooled more slowly, but those like this one then tend to crystallise. 1 more of this film's cells was dropped for beginning to crystallise. r²SCAN relaxed the cells to zero pressure, though a cube keeps a shear stress of about 1 GPa, and aged them: it put a vacancy (neutral, and +2) or a proton at each O, or a hydride beside each metal atom, relaxed, undid that and relaxed again, and kept any form that was over 0.04 eV lower with no O–O or metal–metal bond. A wider search can still find lower ones. A sputtered or ALD film isn't made so, and its structure may differ.", "known_errors": "At 30 sites of ten such defects in three compositions, r²SCAN's search was repeated with up to twice the starts and other random shakes. Of their 55 forms, 51 kept their energy within 0.05 eV. The other four differed by 0.3 to 0.5 eV (20 to 35% of r²SCAN's mean gap), two each way, so a search can miss a lower form. In cells four times as large, relaxed again in r²SCAN at the lower cutoff and with no new search, 55 formation energies moved by 0.13 eV, and 39 levels by 0.12 (root mean squares; both about 9% of that gap). Those of charged added O, of two holes and of two trapped electrons moved by up to 0.5. At the same structures, 16 r²SCAN levels differed in VASP by 0.04 eV, and 47 formation energies by 0.08 (root mean squares; 3 and 6% of that gap).", "lab_check": "No energy or level of this defect in an amorphous film was compared with a measurement, so those and their trends with composition are unchecked. In crystals, the enthalpies of making ZnF₂ and GaF₃ from their metals' oxides and F₂, with O₂ given off, were compared with measured ones, at 298 K and with r²SCAN's harmonic modes. HSE06's were 2.5% off (0.05 eV for each F; a root mean square), within our bar of 0.2 eV, r²SCAN's and DD-PBE0's 3%, and HISS's 6%. HSE06's gap of amorphous InGaZnO₄ is 21% under measured ones, and DD-PBE0's and HISS's are 8 to 9% over.", "cell": {"atoms": "In60 Ga6 Zn6 O105", "side_Å": 13.31, "film's_density_g/cm³": 6.57}, "site": "cell 6, site 122, an O that was chosen at random, apart from its cell's others", "cell's_gap_eV": {"r²SCAN": 1.04, "HSE06": 2.03, "DD-PBE0": 2.72, "HISS": 2.94, "HSE06, relaxed": 2.1}, "calculated_static_permittivity_in_the_correction": 14.6, "charges": [{"charge": "−1", "starting_structures": "45", "it_is": "a fluoride ion", "its_anions": [{"atom": "F", "its_metals_(and_how_many_O_each_has)": "In at 2.14 Å (5 O), In at 2.17 Å (5 O)", "Bader_charge_e": -0.79}], "from_the_chosen_site_Å": 6.09, "film's_change": {"furthest_move": "O by 0.87 Å", "move_over_0.5_Å": "4 O", "bonds_made": "2 In–O"}, "atoms_within_3.5_Å_xyz": "F 0.00 0.00 0.00; In -1.82 0.18 -1.10; In 1.34 -0.87 -1.48; O 2.46 -1.08 0.28; O -0.54 -1.16 -2.47; O -2.26 -1.66 -0.06; O 1.73 2.30 -0.20; O -0.96 1.92 -2.07; In 1.13 -2.52 1.17; O -2.50 0.55 1.69; O 0.67 -2.95 -0.80; O -0.20 -1.76 2.67; O 1.48 0.68 -2.95; In -2.26 -1.47 2.05", "its_own_atoms'_wavenumbers_cm⁻¹": [367, 320, 172], "formation_energy_eV": {"r²SCAN": -2.61, "HSE06": -2.44, "DD-PBE0": -2.76, "HISS": -3.0, "HSE06, relaxed": -2.48}, "of_which_the_images'_correction_in_r²SCAN_eV": 0.08, "to_add_for_a_free_energy_eV": {"against": "1 bar of F₂", "100 °C": 0.32}}], "note_on_the_runs": "A run of rough relaxations has up to four, with the time of all and the steps of the longest.", "run_times": ["rough r²SCAN relaxations of a search, in our DFT code, 14 runs (177 to 178 atoms): 93 to 806 s each on 4 vCPUs (AMD EPYC, Intel Xeon).", "relaxations with a learned potential, and not DFT (178 atoms): 7 s on one shared H100.", "r²SCAN relaxation and single point, in our DFT code (178 atoms): 611 s on 8 vCPUs (Intel Xeon).", "single points in HSE06, DD-PBE0, HISS, with the search for lower states, in our DFT code (178 atoms): 44 s on one H100.", "HSE06 relaxation and single point, in our DFT code (178 atoms): 29 s on one H100.", "r²SCAN force constants by finite differences, in our DFT code, 2 runs (177 to 178 atoms): 211 to 429 s each on 8 vCPUs (AMD EPYC, AMD EPYC 9755).", "the molecule F₂ in each method, with its modes, in our DFT code (2 atoms): 194 s on 8 vCPUs (AMD EPYC 9755).", "rough r²SCAN relaxations of a search, in our DFT code (177 atoms): 35 s on 8 vCPUs (AMD EPYC).", "r²SCAN relaxation and single point, in our DFT code (177 atoms): 12 s on one H200.", "single points in HSE06, DD-PBE0, HISS, with the search for lower states, in our DFT code (177 atoms): 38 s on one H200.", "HSE06 relaxation and single point, in our DFT code (177 atoms): 21 s on one H200.", "single points in r²SCAN, HSE06, DD-PBE0, HISS, with the search for lower states, in our DFT code (177 atoms): 131 s on one H200.", "single points in HSE06, with the search for lower states, in our DFT code (177 atoms): 39 s on one H200."]}